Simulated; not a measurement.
{"formula": "ZnGeN2", "space_group": "Pna2_1", "property": "relaxed structure and ground state", "method": {"name": "RPBE", "program": "dft", "in_general": "The crystal is relaxed with density functional theory in a plane-wave PAW code, using RPBE, a GGA functional, with spin. DFT starts from a learned potential's guess (PET-MAD or PET-OMat) where that lies near the starting structure, and from the starting structure too where the guess goes far. A few collinear magnetic orders are tried wherever a moment survives, and the relaxation keeps the starting symmetry unless such an order lowers it. All this is at 0 K, for perfectly ordered crystals, without zero-point energy, spin–orbit coupling, a Hubbard U or long-range dispersion forces."}, "structure": {"cell": {"a": 5.554, "b": 6.552, "c": 5.289}, "sites": [["Zn", "4a", 0.0846, 0.1247, 0], ["Ge", "4a", 0.076, 0.6255, 0.0009], ["N", "4a", 0.0656, 0.61, 0.3595], ["N", "4a", 0.0985, 0.1403, 0.3934]], "relaxed_in": "RPBE", "starting_structure": "a measured one from the Crystallography Open Database", "before_relaxation": {"space_group": "Pna2_1", "cell": {"a": 5.454, "b": 6.441, "c": 5.194}, "sites": [["Zn", "4a", 0.083, 0.12, 0], ["Ge", "4a", 0.083, 0.625, 0], ["N", "4a", 0.07, 0.615, 0.365], ["N", "4a", 0.095, 0.14, 0.385]]}}, "values": {"volume_Å3_per_atom": 12.03, "density_g_per_cm3": 5.73, "formation_energy_eV_per_atom": -0.025, "band_gap_eV": 1.56, "least_direct_gap_eV": 1.56, "magnetic_order": "none"}, "measured": ["Measured at an unlisted temperature: a = 5.454 Å, b = 6.441 Å and c = 5.194 Å (Wintenberger et al., Materials Research Bulletin 8, 1049, 1973; COD 1528213). The relaxed volume is 5.5% larger. In the measured cell, the relaxed fractional coordinates put every atom within 0.06 Å of its measured place."], "notes_on_the_results": {"notes": ["Relaxed ZnGeN₂: space group Pna2_1, 16 atoms in the primitive cell, 12.03 Å³ per atom, 5.73 g/cm³", "Neighbours: Zn has 4 N (1 at 2.07, 2 at 2.08 and 1 at 2.09 Å) [ZnN₄ tetrahedron, angles 107 to 114°]. Ge has 4 N (1 at 1.89 and 3 at 1.90 Å) [GeN₄ tetrahedron]. N1 has 2 Ge at 1.89 and 1.90 Å and 2 Zn at 2.07 and 2.08 Å. N2 has 2 Ge at 1.90 Å and 2 Zn at 2.08 and 2.09 Å. The shortest Zn–Ge distance is 3.18 Å, Ge–Ge 3.22 Å and Zn–Zn 3.23 Å.", "Formation energy: −0.025 eV per atom, from hcp Zn (space group P6_3/mmc), Ge (space group Fd-3m) and N₂ molecules.", "Magnetism: no moments survive from a start with parallel spins.", "Band gap (RPBE): 1.56 eV, direct, at Γ."]}, "run_times": {"this_calculation": ["RPBE single point, 2 runs (16 atoms): 10 s (54 k-points, spin-polarised) and 15 s (200 k-points) on 4 vCPUs (AMD EPYC).", "RPBE relaxation (16 atoms, 54 k-points, 6 steps): 10 s on 4 vCPUs (AMD EPYC).", "RPBE single point with band energies, 2 runs (16 atoms, 48 k-points): 7 s (bands at 4 k-points) and 15 s (bands at 63 k-points) on 4 vCPUs (AMD EPYC).", "Together these used 3.8 vCPU-minutes."]}}